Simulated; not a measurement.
{"formula": "SrB2O2(OH)4", "space_group": "C2/c", "property": "refractive index and optical absorption", "method": {"name": "r²SCAN by independent particles, moved to HSE06's gap, without excitons, local fields, phonons or spin–orbit coupling", "program": "dft", "known_error": "In our tests on 54 crystals with direct gaps over 1.2 eV, it missed the refractive index measured below the gap by 3% on average, while Abbe numbers were about a quarter too high, and absorption near the edge was often only half the measured."}, "notes": ["The onsets share the error of HSE06's gap. In our tests on 19 crystals other than halides to which it gave over 6 eV, HSE06 missed the measured gap, mostly an edge of absorption, by 0.65 eV on average, and was usually too narrow.", "The remaining notes are on the crystal's structure and ground state.", "The gap in r²SCAN is typically 20 to 30% too narrow, by our tests."], "values": {"refractive_index_at_long_wavelengths": 1.58, "electronic_permittivity": 2.5, "refractive_index_at_589_nm": 1.59, "refractive_index_at_589_nm_by_polarisation": {"at 35° from c": 1.58, "at 36° from a": 1.59, "along b": 1.6}, "birefringence_at_long_wavelengths": 0.013, "birefringence_at_589_nm": 0.013, "abbe_number": 87, "onset_of_direct_absorption_at_1_per_μm_eV": 7.59, "onset_above_band_gap_eV": 0.36, "onset_of_direct_absorption_at_10_per_μm_eV": 8.29, "direct_absorption_at_589_nm_per_μm": 0, "efficiency_of_an_ideal_solar_cell_0.5_μm_thick_by_direct_absorption_percent": 0.0}, "structure": {"cell": {"a": 10.483, "b": 9.872, "c": 4.468, "beta": 90.76}, "sites": [["Sr", "4e", 0, 0.2084, 0.25], ["H", "8f", 0.1204, 0.476, 0.1185], ["H", "8f", 0.2053, 0.2729, 0.767], ["B", "8f", 0.2114, 0.0663, 0.6902], ["O", "8f", 0.146, 0.4199, 0.2898], ["O", "8f", 0.1481, 0.1965, 0.7808], ["O", "8f", 0.1707, 0.0435, 0.3811]], "relaxed_in": "r²SCAN", "starting_structure": "a guess, made by putting other elements into another crystal's structure, and relaxing or resizing it with learned potentials"}, "ground_state": {"method": "r²SCAN", "program": "dft", "energy_above_hull_meV_per_atom": 0, "magnetic_order": "none"}, "notes_on_the_results": {"notes": ["Every transition is moved up by 1.22 eV, which makes the least direct gap 7.40 eV, as in HSE06. The band gap in HSE06 is 7.23 eV, and without phonons nothing is absorbed between the two.", "The transition across r²SCAN's least direct gap, at Γ, is weak: its Kane energy 2|p|²/m is 0.53 eV, as a mean over polarisations. The first transition at that point whose mean Kane energy is 1 eV or more lies 0.39 eV higher.", "Some polarisation reaches 1 per μm at 7.48 eV, and at 7.75 eV all of them do, a spread of 0.26 eV. The first polarisation lies at 43° from a and the last at 27° from a, 70° apart.", "Up to 14 eV, the mean ε₂, smoothed by 0.1 eV, has peaks of 1.6 at 10.2 eV, 2.1 at 11.6 eV and 2.3 at 12.9 eV."]}, "run_times": {"this_property": ["HSE06 single point with band energies (26 atoms, 30 k-points, bands at 6 k-points): 31 s on 16 vCPUs (Intel Xeon).", "r²SCAN single point with independent-particle optics (26 atoms, 72 k-points, 36-point k-mesh for the optics, 129 bands, k·p interpolation between the k-points): 55 s on 4 vCPUs (Intel Xeon).", "r²SCAN single point with independent-particle optics (26 atoms, 72 k-points, 1 k-point for the optics, 54 empty bands): 20 s on 4 vCPUs (Intel Xeon).", "Together these used 13 vCPU-minutes."]}}